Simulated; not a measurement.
{"material": "amorphous SiO₂/largely crystalline HfO₂ with an oxide layer of Zr, at 3.6×10¹⁴ cations/cm²", "family": "thinner and thicker dipole layers between amorphous silica and largely crystalline hafnia", "design": {"dopant": "Zr", "codopant": null, "share": 50, "cations": 4}, "added_cations_1e14_per_cm2": {"Zr": 3.63}, "method": "Learned potentials made this structure. NEP89 quenched the two films, and PET-MAD relaxed them, and then, with every mass set to 25 u, melted the middle of the stack at 5000 K, held it at 3200 K for 4.5 ps, cooled it to 1400 K in 9 ps and then to 100 K, and relaxed it. r²SCAN at 500 eV (PAW, Γ point, dipole correction) then relaxed it for up to 12 steps, towards 0.12 eV/Å. Atoms tagged 0 stayed where the potentials put them, and those tagged 2 moved as one body. The undoped stacks' and crystalline oxides' values were calculated beforehand in the DFT code, with the same PAW files. A threshold shift is the vacuum step of a blank, which is the same stack with a layer of HfO₂, less this stack's. The blank's layer has as many cations as this one. What HSE06 adds to the blank is taken from a blank with eight. No cell was tested for whether bonds still join the silica to the hafnia.", "check_against_measurements": "At this dose the method failed its check. With La, Al and Y, mean shifts from the blank were 0.165 V off, where predicting no shift gives 0.166, though the three came out in the measured order. From the stack with no layer, which wasn't the check's zero, they were 0.05 V off. The measured values were interpolated or scaled from other doses, and the other elements and quantities are unchecked at this one. No measured shift was compared for Zr.", "limits": "There is no silicon channel, gate metal or fixed charge, and the layer was put at the interface by hand. The potentials have no explicit long-range electrostatics. PET-MAD's energies favour large dipoles more than r²SCAN's do, so it probably exaggerates differences between layers. The slab's free faces can set its gap. The melt's height is fixed by an assumed volume for each oxide, which the added thickness mostly repeats.", "note": "This is one small glass. Its step scatters from glass to glass by 0.6 to 1.2 V, depending on the layer, so only the mean of many is a prediction. A state's shares are as the DFT code divides it among the atoms, and another division would give other shares.", "zero_of_the_shifts": "The blank only adds HfO₂ to HfO₂, which should shift nothing, yet its vacuum step lies 0.21 ± 0.05 V from that of the stack with no layer, for an unknown cause. So the zero of these shifts is unsure by about that much, and those from the blank were mostly more negative than the measured ones. This layer's mean shift is negative from the blank and positive from the stack with no layer, so the calculation doesn't show which way it moves a threshold.", "threshold_shift_of_all_cells_V": {"mean": -0.005, "standard_error": 0.066, "cells": 126, "mean_from_the_stack_with_no_layer": 0.207}, "r2SCAN": {"vacuum_step_hafnia_less_silica_eV": -1.084, "slab_gap_eV": 4.349, "highest_filled_state_shares": {"O": 0.93, "Si": 0.0, "Hf": 0.06, "Zr": 0.0}, "lowest_empty_state_shares": {"O": 0.39, "Si": 0.0, "Hf": 0.61, "Zr": 0.0}, "threshold_shift_V": -0.576, "largest_force_left_eV_per_angstrom": 0.099, "dopants": {"Zr": {"effective_coordination_number": 4.87, "oxygen_bond_angstrom": 2.064, "share_of_its_oxygens_on_Si": 0.5, "share_of_its_oxygens_on_Hf": 0.56}}, "Si_O_Si_bridges": 42, "oxygens_on_one_Si": 12, "O_O_bonds": 0}, "structure_from_the_learned_potentials": {"cell_angstrom": [10.5, 10.5, 28.0], "elements": "O Si O O O O Si O O O Si O O O Si O O Si O Si O Si O O O Si O Si Si O Si Si O O O O Si O O O O O Si O O O O O Si Si Si Si O O O O O O O O Si O O Si Si Si O O Si O Si O O Hf O Hf Hf Hf Hf O Hf O Hf Hf O O Hf O Hf O Hf O Hf O O Hf O O O Hf O Hf O O O O O O O O O O Hf O O O O O O O O O O O Hf Hf Hf O Hf O O Hf O O O O Hf O Hf O Hf O O O Zr O O O O O O Zr O Zr Zr O", "tags": "010100001001101001000101011101000010001111011110110101011011111010010011112211221221121212112222111112212221122121222111122212211112121112222121111111111111", "positions_angstrom": [[2.121, 7.28, 5.358], [6.163, 8.75, 10.111], [10.264, 1.556, 8.093], [2.49, 3.648, 12.212], [2.691, 8.242, 7.847], [8.355, 8.876, 6.912], [4.831, 10.38, 6.242], [0.05, 10.174, 6.132], [7.028, 8.552, 14.927], [6.27, 8.581, 8.48], [0.687, 0.964, 6.869], [3.023, 0.333, 9.803], [1.47, 2.47, 10.104], [10.127, 7.461, 5.729], [1.194, 8.55, 11.345], [0.096, 8.623, 8.145], [5.405, 4.219, 6.508], [4.888, 5.918, 10.242], [1.073, 3.748, 7.698], [0.381, 2.865, 8.852], [3.674, 9.359, 5.663], [9.743, 4.394, 11.08], [3.021, 3.514, 5.835], [5.285, 7.454, 10.545], [0.8, 4.905, 5.374], [0.934, 1.546, 14.203], [7.365, 4.531, 13.465], [5.513, 8.562, 15.473], [0.868, 6.426, 5.942], [3.299, 5.552, 10.456], [1.425, 3.586, 6.122], [3.498, 0.993, 8.464], [4.831, 1.484, 5.768], [4.603, 10.494, 7.834], [7.664, 8.928, 10.731], [6.742, 6.724, 6.751], [9.913, 8.779, 6.683], [4.023, 2.496, 8.066], [3.507, 1.324, 11.913], [0.659, 5.172, 11.284], [10.09, 2.312, 14.69], [8.424, 5.336, 11.197], [6.857, 8.356, 6.994], [0.962, 7.81, 12.734], [4.347, 7.279, 18.785], [9.734, 3.694, 9.622], [5.71, 5.103, 11.358], [1.055, 6.288, 7.56], [2.259, 5.188, 11.65], [7.119, 4.549, 11.864], [1.317, 7.613, 8.45], [8.887, 9.631, 11.597], [0.813, 2.128, 5.72], [10.384, 9.427, 10.95], [2.126, 0.716, 7.612], [2.681, 9.259, 11.716], [0.995, 1.427, 12.552], [6.137, 9.443, 5.998], [7.444, 1.862, 13.668], [1.456, 7.56, 10.06], [3.726, 10.383, 11.164], [7.155, 2.99, 11.319], [2.713, 5.937, 13.012], [5.452, 5.758, 7.121], [8.159, 2.097, 12.241], [3.242, 7.932, 6.33], [4.287, 6.706, 6.514], [5.246, 9.95, 10.812], [4.372, 2.923, 6.523], [5.309, 5.519, 8.728], [2.096, 2.158, 11.618], [8.962, 9.067, 13.1], [4.663, 4.034, 14.374], [2.733, 4.305, 14.54], [2.451, 3.315, 20.621], [4.202, 4.729, 21.107], [4.086, 5.86, 17.297], [9.39, 3.069, 18.498], [4.201, 9.976, 21.12], [5.956, 5.841, 20.826], [7.953, 5.59, 17.141], [9.45, 3.312, 20.625], [0.701, 4.727, 21.107], [2.599, 8.412, 18.595], [0.745, 4.121, 19.003], [2.451, 0.589, 20.824], [9.213, 8.507, 18.484], [4.2, 8.603, 22.592], [0.77, 0.076, 16.941], [7.697, 3.354, 22.58], [4.114, 0.66, 17.348], [4.23, 9.837, 18.985], [9.452, 2.061, 22.209], [2.451, 8.563, 20.637], [4.198, 3.357, 22.578], [0.702, 9.975, 21.12], [8.623, 0.739, 11.543], [5.891, 4.857, 17.212], [10.311, 1.47, 17.917], [0.754, 5.92, 16.552], [9.477, 9.379, 16.653], [7.703, 4.727, 21.11], [0.701, 6.161, 22.638], [7.609, 9.662, 19.022], [4.202, 0.918, 22.637], [5.948, 3.317, 20.623], [5.949, 8.564, 20.637], [2.577, 4.298, 16.75], [7.614, 2.114, 18.459], [0.702, 0.917, 22.639], [0.704, 3.356, 22.578], [2.242, 2.388, 14.627], [2.452, 7.308, 22.216], [7.834, 4.603, 18.938], [7.707, 6.161, 22.64], [9.451, 0.584, 20.829], [5.954, 0.59, 20.826], [4.044, 4.54, 18.952], [2.971, 6.267, 15.481], [4.308, 2.011, 18.813], [2.09, 6.66, 17.89], [9.453, 5.839, 20.822], [9.45, 8.561, 20.635], [4.201, 6.162, 22.636], [5.993, 3.161, 18.426], [7.7, 9.975, 21.122], [5.952, 2.065, 22.207], [0.92, 0.094, 14.918], [2.493, 3.211, 18.489], [2.29, 1.531, 17.323], [0.683, 9.388, 18.817], [2.452, 2.066, 22.206], [7.478, 7.33, 18.089], [2.45, 5.841, 20.822], [4.233, 8.657, 14.478], [2.633, 9.556, 16.955], [5.927, 8.544, 18.422], [7.702, 0.916, 22.642], [9.453, 7.307, 22.216], [0.702, 8.602, 22.592], [5.953, 7.31, 22.218], [5.514, 9.734, 16.683], [7.697, 8.601, 22.594], [9.478, 3.25, 12.287], [9.031, 8.284, 14.907], [9.768, 4.374, 16.856], [8.78, 6.296, 15.301], [0.706, 7.656, 15.404], [5.357, 7.302, 16.497], [7.694, 3.794, 15.904], [0.668, 4.903, 14.681], [6.223, 3.002, 14.864], [5.402, 2.068, 16.503], [2.382, 7.719, 14.205], [9.28, 4.117, 14.618], [9.833, 6.729, 17.79]]}, "structure_after_r2SCAN": {"cell_angstrom": [10.5, 10.5, 28.0], "elements": "O Si O O O O Si O O O Si O O O Si O O Si O Si O Si O O O Si O Si Si O Si Si O O O O Si O O O O O Si O O O O O Si Si Si Si O O O O O O O O Si O O Si Si Si O O Si O Si O O Hf O Hf Hf Hf Hf O Hf O Hf Hf O O Hf O Hf O Hf O Hf O O Hf O O O Hf O Hf O O O O O O O O O O Hf O O O O O O O O O O O Hf Hf Hf O Hf O O Hf O O O O Hf O Hf O Hf O O O Zr O O O O O O Zr O Zr Zr O", "tags": "010100001001101001000101011101000010001111011110110101011011111010010011112211221221121212112222111112212221122121222111122212211112121112222121111111111111", "positions_angstrom": [[2.121, 7.28, 5.358], [6.113, 8.726, 10.105], [10.264, 1.556, 8.093], [2.404, 3.622, 12.165], [2.691, 8.242, 7.847], [8.355, 8.876, 6.912], [4.831, 10.38, 6.242], [0.05, 10.174, 6.132], [6.93, 8.403, 14.797], [6.27, 8.581, 8.48], [0.687, 0.964, 6.869], [3.017, 0.324, 9.792], [1.472, 2.464, 10.062], [10.127, 7.461, 5.729], [1.141, 8.546, 11.32], [0.096, 8.623, 8.145], [5.405, 4.219, 6.508], [4.824, 5.907, 10.221], [1.073, 3.748, 7.698], [0.381, 2.865, 8.852], [3.674, 9.359, 5.663], [9.675, 4.38, 11.03], [3.021, 3.514, 5.835], [5.195, 7.448, 10.516], [0.8, 4.905, 5.374], [0.867, 1.413, 14.088], [7.279, 4.439, 13.392], [5.417, 8.422, 15.345], [0.868, 6.426, 5.942], [3.239, 5.517, 10.4], [1.425, 3.586, 6.122], [3.498, 0.993, 8.464], [4.831, 1.484, 5.768], [4.603, 10.494, 7.834], [7.615, 8.866, 10.712], [6.742, 6.724, 6.751], [9.913, 8.779, 6.683], [4.023, 2.496, 8.066], [3.477, 1.312, 11.904], [0.586, 5.158, 11.227], [10.0, 2.132, 14.576], [8.352, 5.314, 11.151], [6.857, 8.356, 6.994], [0.874, 7.799, 12.698], [4.209, 7.131, 18.64], [9.698, 3.681, 9.576], [5.635, 5.09, 11.338], [1.055, 6.288, 7.56], [2.184, 5.167, 11.587], [7.046, 4.513, 11.799], [1.317, 7.613, 8.45], [8.837, 9.608, 11.533], [0.813, 2.128, 5.72], [10.332, 9.404, 10.891], [2.126, 0.716, 7.612], [2.614, 9.26, 11.698], [0.929, 1.342, 12.433], [6.137, 9.443, 5.998], [7.361, 1.797, 13.531], [1.444, 7.544, 10.056], [3.688, 10.362, 11.165], [7.102, 2.975, 11.194], [2.609, 5.91, 12.95], [5.452, 5.758, 7.121], [8.088, 2.06, 12.116], [3.242, 7.932, 6.33], [4.287, 6.706, 6.514], [5.212, 9.926, 10.826], [4.372, 2.923, 6.523], [5.309, 5.519, 8.728], [2.057, 2.12, 11.576], [8.901, 9.071, 13.039], [4.551, 3.943, 14.248], [2.624, 4.215, 14.424], [2.298, 3.134, 20.468], [4.048, 4.548, 20.954], [3.961, 5.722, 17.168], [9.233, 2.899, 18.349], [4.048, 9.796, 20.967], [5.802, 5.66, 20.674], [7.791, 5.444, 16.993], [9.297, 3.13, 20.472], [0.548, 4.546, 20.954], [2.457, 8.258, 18.447], [0.602, 3.965, 18.837], [2.298, 0.408, 20.671], [9.062, 8.345, 18.347], [4.047, 8.422, 22.439], [0.632, -0.087, 16.798], [7.544, 3.173, 22.427], [3.976, 0.511, 17.194], [4.075, 9.679, 18.831], [9.299, 1.88, 22.056], [2.297, 8.382, 20.484], [4.044, 3.176, 22.425], [0.549, 9.794, 20.967], [8.562, 0.712, 11.411], [5.745, 4.698, 17.052], [10.172, 1.321, 17.762], [0.607, 5.764, 16.465], [9.346, 9.229, 16.518], [7.55, 4.546, 20.957], [0.547, 5.98, 22.485], [7.46, 9.502, 18.872], [4.048, 0.737, 22.484], [5.795, 3.136, 20.47], [5.795, 8.384, 20.484], [2.462, 4.149, 16.611], [7.456, 1.95, 18.338], [0.548, 0.736, 22.486], [0.551, 3.175, 22.425], [2.155, 2.282, 14.501], [2.298, 7.127, 22.063], [7.679, 4.438, 18.78], [7.553, 5.98, 22.488], [9.298, 0.403, 20.676], [5.8, 0.408, 20.674], [3.908, 4.369, 18.806], [2.861, 6.165, 15.388], [4.167, 1.845, 18.658], [1.954, 6.498, 17.785], [9.299, 5.658, 20.67], [9.296, 8.38, 20.482], [4.048, 5.981, 22.483], [5.847, 3.002, 18.276], [7.546, 9.794, 20.969], [5.798, 1.884, 22.054], [0.882, -0.058, 14.772], [2.35, 3.054, 18.334], [2.146, 1.364, 17.185], [0.544, 9.24, 18.666], [2.299, 1.885, 22.053], [7.332, 7.18, 17.958], [2.297, 5.66, 20.669], [4.146, 8.561, 14.353], [2.494, 9.374, 16.784], [5.788, 8.399, 18.286], [7.548, 0.735, 22.489], [9.3, 7.126, 22.063], [0.548, 8.422, 22.439], [5.8, 7.129, 22.065], [5.401, 9.592, 16.552], [7.543, 8.42, 22.441], [9.41, 3.207, 12.208], [8.936, 8.141, 14.789], [9.632, 4.212, 16.715], [8.661, 6.148, 15.192], [0.57, 7.511, 15.348], [5.247, 7.152, 16.354], [7.571, 3.618, 15.801], [0.55, 4.769, 14.579], [6.09, 2.883, 14.736], [5.256, 1.922, 16.346], [2.267, 7.672, 14.179], [9.186, 3.944, 14.542], [9.68, 6.568, 17.681]]}, "run_times": ["melt and quench of 2 cells with the learned potential PET-MAD, 64 runs (156 atoms): 1,876 to 5,556 s each on 4 vCPUs (AMD EPYC, Intel Xeon).", "r²SCAN relaxation, 128 runs (156 atoms): 100 to 693 s each on 16 vCPUs (AMD EPYC, Intel Xeon).", "HSE06 single point, 4 runs (156 atoms): 367 to 879 s each on 16 vCPUs (AMD EPYC, Intel Xeon)."]}